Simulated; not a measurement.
{"formula": "Co3FeSe4", "space_group": "Cm", "property": "dielectric response", "method": {"name": "r²SCAN+U (U = 2.3 eV on Co and 2.5 eV on Fe) finite displacements for the vibrations and the Born charges, by forces and Berry phases, and HSE06 perturbation theory for the electronic permittivity, at 0 K, in its magnetic order and averaged over that order's domains", "program": "dft", "known_error": "In our tests of this method on magnetic insulators in which HSE06 gave a value, most of them with a U, the electronic permittivity was typically 5% from the measured one (12 crystals, whose mean errors reached 10%), and the static one typically 7% (15, many measured at room temperature, whose mean errors reached 21%)."}, "notes": ["HSE06, or a U, can also open a gap in a crystal that is really a metal, and an insulator's response then doesn't apply to it.", "The indices and the reflectance, at normal incidence, hold well below the gap and above the vibrations, and the polarisability is by Clausius and Mossotti's relation. A single permittivity is a mean over directions, and the single index and the reflectance follow from the mean electronic permittivity. The principal indices are listed lowest first, and the birefringence is their spread.", "Tensors have x along a and y in the plane of a and b.", "The listed frequencies are harmonic, at Γ and transverse, with each degenerate set given once. Stability away from Γ wasn't calculated.", "The static permittivity is for a cell that keeps its shape, so it leaves out any part from a piezoelectric strain.", "The remaining notes are on the crystal's structure and ground state.", "r²SCAN can give a metal moments that are too large, or that the real one lacks, and can choose the wrong order."], "caution": "Some of these results are doubtful; see the notes after them.", "values": {"static_permittivity": 9.1, "electronic_permittivity": 6.99, "ionic_permittivity": 2.11, "refractive_index": 2.64, "principal_refractive_indices": [2.567, 2.584, 2.778], "birefringence": 0.212, "reflectance_below_the_gap": 0.204, "electronic_polarisability_Å3_per_formula_unit": 29.4, "static_permittivity_tensor": [[8.61, 0, 0], [0, 8.8, 0], [0, 0, 9.89]], "electronic_permittivity_tensor": [[6.59, 0, 0], [0, 6.68, 0], [0, 0, 7.72]], "born_charges_e": [{"site": "Co1", "mean": 1.65, "tensor": [[1.27, 0, 0], [0, 1.17, 0], [0, 0, 2.5]]}, {"site": "Co2", "mean": 1.52, "tensor": [[1.8, 0.81, 0], [0.77, 1.85, 0], [0, 0, 0.9]]}, {"site": "Fe", "mean": 1.52, "tensor": [[1.26, 0, 0], [0, 1.66, 0], [0, 0, 1.65]]}, {"site": "Se1", "mean": -1.58, "tensor": [[-1.26, 0, -0.45], [0, -1.9, 0], [-0.73, 0, -1.56]]}, {"site": "Se2", "mean": -1.53, "tensor": [[-1.8, 0, 0], [0, -1.36, 0.29], [0, -0.2, -1.42]]}], "infrared_active_frequencies_cm-1": [75, 78, 110, 112, 112, 152, 156, 160, 170, 182, 189, 208, 224, 229, 229, 256, 262, 270], "permittivity_that_each_adds": [0.0, 0.01, 0.04, 0.03, 0.01, 0.28, 0.23, 0.1, 0.01, 0.03, 0.12, 0.05, 0.42, 0.35, 0.35, 0.03, 0.02, 0.04], "other_optical_frequencies_cm-1": [78, 171, 203], "highest_polar_longitudinal_frequency_cm-1": 274}, "structure": {"cell": {"a": 7.896, "b": 7.897, "c": 5.4, "beta": 91.39}, "sites": [["Co", "2a", 0, 0, 0], ["Co", "4b", 0.2312, 0.2527, 0.4992], ["Fe", "2a", 0.9783, 0, 0.5001], ["Se", "2a", 0.2404, 0, 0.747], ["Se", "2a", 0.7342, 0, 0.7578], ["Se", "4b", 0.4784, 0.2474, 0.2461]], "relaxed_in": "r²SCAN", "starting_structure": "a calculated one from the Alexandria database"}, "ground_state": {"method": "r²SCAN", "program": "dft", "energy_above_hull_meV_per_atom": 39, "magnetic_order": "ferrimagnetic", "kind_of_order_is_decided_in_this_method": false}, "notes_on_the_results": {"notes": ["Those differ slightly, which adds to the error of any difference between the runs, and can by itself fail a check.", "In r²SCAN the gap is under 0.3 eV, so the crystal was relaxed again in r²SCAN+U, with a U of 2.3 eV on Co and 2.5 eV on Fe. These results are for that crystal, and the structure that is given is the one from which it began. The new cell is 9.8% larger, with the space group Cmm2, and its gap on the k-mesh is 1.24 eV. Any axes, sites and symmetries in these results are that group's.", "Perturbation theory here doesn't take r²SCAN with spin, so the electronic permittivity is HSE06's, on the same structure. The field's k-mesh was a little too coarse. So HSE06's response is corrected by half of the change that PBEsol+U shows from that mesh to a converged one, since HSE06's electronic permittivity changed by about that share in our tests. Uncorrected, the mean electronic permittivity is 6.83.", "Of the 2.11 that the ions add to the mean permittivity, 0.42 comes from the vibration at 224 cm⁻¹ (kinetic energy 61% Co and 38% Se), 0.35 from that at 229 cm⁻¹ (61% Co and 36% Se) and 0.35 from that at 229 cm⁻¹ (62% Co and 37% Se). The lowest vibration that adds 0.1 or more is at 152 cm⁻¹ (59% Co, 29% Fe and 12% Se), and adds 0.28. The polar vibrations' mean frequency, weighted by what each adds and taken over inverse squares, is 193 cm⁻¹. That leaves out those under 152 cm⁻¹, which together add only 0.09.", "The lowest optical vibration's kinetic energy is 51% Co and 49% Se, and the highest one's 45% Fe, 29% Se and 26% Co.", "In r²SCAN+U the crystal relaxed again into space group Cmm2, with a volume 10% larger than the given structure's. So the given structure's own values may differ.", "The crystal has no gap in r²SCAN, and a separate run found one of 1.42 eV in HSE06.", "Where the gap without exact exchange is narrow or closed, as it is here, HSE06's electronic permittivity can be far off.", "For comparison, the crystal was relaxed again and calculated wholly in PBEsol, with a U of 3.32 eV on Co and 3.5 eV on Fe. Against the new cell's, its volume there is 8.2% smaller. Its gap on the k-mesh is then 0.49 eV. That gives a mean electronic permittivity of 12.03 and a static one of 13.6, with the lowest vibration at 56 cm⁻¹. That relaxation, and any run in PBEsol with phonons or Berry phases, count in this record's times, but not in its values.", "The remaining notes are on the crystal's structure and ground state.", "The crystal's relaxation began in space group P-43m with 8 atoms in the primitive cell, and didn't keep that symmetry.", "The magnetic order is undecided, since the lowest states are too close to rank with confidence.", "The ground state's bands, in r²SCAN, touch or overlap only slightly, and that functional can close a real gap."]}, "run_times": {"this_property": ["r²SCAN+U single point, 4 runs (8 atoms, spin-polarised): from 16 s (30 k-points, light settings) to 47 s (48 k-points) on 4 vCPUs (Intel Xeon), summing to 1.9 min.", "r²SCAN+U search for the lowest filling of the orbitals, 2 runs (8 atoms, 16 k-points, spin-polarised, light settings): 53 s to 3.7 min each on 4 vCPUs (Intel Xeon).", "r²SCAN+U relaxation, 3 runs (8 atoms, spin-polarised): from 32 s (96 k-points, 4 steps) to 42 s (108 k-points, 7 steps) on 16 vCPUs (Intel Xeon), summing to 1.9 min.", "r²SCAN+U single point with band energies, 3 runs (8 atoms, 200 k-points, spin-polarised): from 23 s (bands at 16 k-points) to 42 s (bands at 107 k-points) on 16 vCPUs (Intel Xeon), summing to 91 s.", "r²SCAN+U finite-difference Γ-point phonons with their ground state (8 atoms, 96 k-points, spin-polarised): 26 min on 16 vCPUs (Intel Xeon).", "r²SCAN+U single point with Berry-phase polarisation (8 atoms, 5×5×5 k-mesh, spin-polarised): 3.9 min on 4 vCPUs (Intel Xeon).", "r²SCAN+U single point with Berry-phase polarisation, 6 runs (8 atoms, 5×5×5 k-mesh, spin-polarised): 1.7 to 2.9 min each on 16 vCPUs (Intel Xeon), summing to 13 min.", "r²SCAN+U single point with Berry-phase polarisation, 14 runs (8 atoms, 5×5×5 k-mesh, spin-polarised): 20 to 66 s each on 16 vCPUs, summing to 9.8 min.", "r²SCAN+U single point with Berry-phase polarisation, 8 runs (8 atoms, 5×5×5 k-mesh, spin-polarised): 84 to 91 s each on 4 vCPUs (Intel Xeon), summing to 12 min.", "HSE06 single point (8 atoms, 30 k-points, spin-polarised): 18 min on 16 vCPUs (Intel Xeon).", "HSE06 DFPT permittivity and Born charges with their ground state (8 atoms, 30 k-points, spin-polarised): 1.8 h on 32 vCPUs (Intel Xeon).", "PBEsol+U single point, 8 runs (8 atoms, spin-polarised): from 10 s (32 k-points, light settings) to 74 s (256 k-points) on 4 vCPUs (Intel Xeon), summing to 3.9 min.", "PBEsol+U search for the lowest filling of the orbitals, 3 runs (8 atoms, 16 k-points, spin-polarised, light settings): 13 to 40 s each on 4 vCPUs (Intel Xeon), summing to 67 s.", "PBEsol+U single point with band energies, 2 runs (8 atoms, spin-polarised): 23 s (200 k-points, bands at 188 k-points) and 32 s (240 k-points, bands at 205 k-points) on 16 vCPUs.", "PBEsol+U single point with band energies, 4 runs (8 atoms, spin-polarised): from 56 s (240 k-points, bands at 6 k-points) to 85 s (200 k-points, bands at 15 k-points) on 4 vCPUs (Intel Xeon), summing to 4.7 min.", "PBEsol+U DFPT permittivity and Born charges with their ground state, 2 runs (8 atoms, spin-polarised): 3.2 min (30 k-points) and 7.4 min (128 k-points, 360-point k-mesh for the field's response in a reduced basis) on 16 vCPUs (Intel Xeon).", "PBEsol+U relaxation, 2 runs (8 atoms, spin-polarised): 30 s (96 k-points, 8 steps) and 40 s (240 k-points, 2 steps) on 16 vCPUs (Intel Xeon).", "PBEsol+U DFPT Γ-point phonons, permittivity and Born charges with their ground state (8 atoms, 128 k-points, 360-point k-mesh for the field's response in a reduced basis, spin-polarised): 37 min on 16 vCPUs (Intel Xeon).", "Together these used 91 vCPU-hours."]}}